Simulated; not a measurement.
{"formula": "YPdAgAu", "space_group": "F-43m", "property": "optical response and colour of a metal", "method": {"name": "r²SCAN", "program": "dft", "known_error": "In our tests on 21 metals, its reflectance near 633 nm missed the measured one by 4 percentage points in the median, but by 19 to 28 in copper, TiN and AuAl₂, and in an earlier test by 38 in VN."}, "notes": ["The spectrum is that of independent particles, without local fields or spin–orbit coupling. The free electrons' damping isn't calculated, but taken as 0.1 eV. The transitions between bands are smeared by 0.1 eV, and their lifetimes, which would smooth peaks and dips, are left out.", "A reflectance is a flat surface's at normal incidence, and the colour is that of its mirror reflection in daylight. They and ε are means over polarisations. The film is free-standing and has that mean ε, and the sunlight is AM1.5G. The sphere is far smaller than the wavelength, and a value for a range is a mean over photon energy. The dip is the lowest clear local minimum from 390 to 750 nm, and its place is only rough.", "r²SCAN puts the filled d bands of Ag and Au too high, so any transitions from them begin too low, in a true metal by some tenths of an eV.", "The lowest plasmon is taken as the first energy at which ε₁ rises through zero with an ε₂ under 2, or under 5 if that zero is sharp. The strongest peak of energy loss can lie far higher. Over 8 eV ε₁ often grazes zero, so the plasmon can be many eV wide, and another zero could have counted. Its energy hasn't been tested against measurement."], "structure": {"cell": {"a": 6.766}, "sites": [["Y", "4a", 0, 0, 0], ["Pd", "4c", 0.25, 0.25, 0.25], ["Ag", "4b", 0.5, 0.5, 0.5], ["Au", "4d", 0.75, 0.75, 0.75]], "relaxed_in": "r²SCAN", "starting_structure": "a calculated one from the Alexandria database"}, "values": {"unscreened_plasma_energy_of_free_electrons_eV": 5.97, "lowest_plasmon_eV": 11.3, "interband_onset_eV": null, "reflectance_percent": {"450 nm": 37, "550 nm": 50, "633 nm": 82, "650 nm": 84}, "permittivity_at_633_nm": {"ε1": -9.4, "ε2": 3.4}, "dip_in_reflectance": {"wavelength_nm": 500, "reflectance_percent": 31}, "interband_ε2": {"0.5 eV": 80, "0.75 eV": 98, "1 eV": 34, "1.25 eV": 15, "1.5 eV": 7.4, "2 eV": 2.8, "3 eV": 7.5, "5 eV": 8.0}, "plasmonic_quality_−ε1/ε2_at_633_nm": 2.8, "colour_CIELAB": {"L*": 79, "a*": 21, "b*": 21, "C*": 30}, "sunlight_absorbed_by_an_opaque_piece_percent": 28, "daylight_through_a_10_nm_film_percent": 62, "absorption_of_a_small_sphere_in_water_um2_per_um3": {"400 to 700 nm": 34, "700 to 1350 nm": 2.2}, "mean_interband_ε2_from_800_to_2500_nm": 49}, "ground_state": {"method": "r²SCAN", "program": "dft", "energy_above_hull_meV_per_atom": 84, "magnetic_order": "none"}, "notes_on_the_results": {"notes": ["The mean ε₁ first rises through zero at 2.45 eV, but with an ε₂ of 5.2 that is too damped to count as a plasmon. The lowest zero that is sharp, or has little loss, is the plasmon at 11.30 eV.", "Up to 8 eV, the mean ε₂ of the transitions between bands has local peaks of 114 at 0.6 eV, 8.2 at 3.6 eV and 9.1 at 5.2 eV. It is already over 1 at 0.3 eV, the lowest energy that is looked at, so no onset is given. A clear window, in which it stays under 1 just above the plasmon, is looked for only where the plasmon lies under 5 eV.", "Between 0.5 and 5 eV, a small sphere of it in water absorbs with its most prominent peak at 2.21 eV, where its cross-section for each volume is 66 μm² per μm³ and ε is −3.7 + 3.6i. The sphere's plasmon needs ε₁ near −3.5 and a small ε₂."]}, "run_times": {"this_property": ["r²SCAN single point with independent-particle optics (4 atoms, 9×9×9 k-mesh, 69 bands, k·p interpolation between the k-points): 24 s on 4 vCPUs (AMD EPYC)."]}}